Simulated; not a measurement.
{"formula": "MgGa2", "space_group": "P6_3/mmc", "property": "phonon spectrum", "method": {"name": "harmonic phonons by finite displacements in r²SCAN", "program": "Our DFT code for the forces and phonopy 4.13 for the interpolation, with our own scripts for the force constants and sums", "known_error": "In our tests of r²SCAN, 11 of 136 crystals with a measured structure had an imaginary mode, and in 7 crystals whose lowest mode was at 20i to 73i cm⁻¹, VASP's lay within 9 cm⁻¹ of it."}, "notes": ["The force constants are from frozen waves at 8 distinct wavevectors, on a superlattice that is at least 13 Å across. The softest waves were calculated again with more k-points.", "The electrons are smeared by 0.15 eV, which weakens any anomaly that comes from the Fermi surface.", "The zone's boundary is listed only where a wave doubles the cell.", "In a metal an imaginary mode can depend on the functional: in our test on a compound without moments, one of about 70i cm⁻¹ in r²SCAN was a real 75 in PBEsol.", "The k-points can move a metal's low modes far: in our tests a denser mesh raised one by half in one metal, and made a large imaginary one real in another.", "The dispersion's lines are in the reciprocal axes of the conventional cell, and run from Γ up to the wave that doubles the primitive cell. A point with * is interpolated, which is least sure for the lowest branches, and can make a real mode imaginary.", "A negative frequency is an imaginary one."], "caution": "Some of these results are doubtful; see the notes after them.", "structure": {"cell": {"a": 4.283, "c": 6.937}, "sites": [["Mg", "2b", 0, 0, 0.25], ["Ga", "4f", "1/3", "2/3", 0.0533]], "relaxed_in": "r²SCAN", "starting_structure": "a measured one from the Crystallography Open Database"}, "values": {"has_imaginary_modes": true, "most_imaginary_frequency_cm-1": -21, "most_imaginary_at": "M", "highest_frequency_cm-1": 244, "optical_frequencies_at_gamma_cm-1": [94, 94, 137, 144, 144, 147, 149, 153, 202, 202, 204, 204, 208, 225, 225], "frequencies_at_zone_boundary_cm-1": {"M": [-21, 79, 85, 91, 94, 99, 107, 124, 134, 164, 172, 192, 201, 207, 228, 229, 229, 244], "A": [57, 57, 57, 57, 96, 96, 151, 151, 177, 177, 177, 177, 184, 184, 218, 218, 218, 218], "L": [57, 57, 82, 82, 93, 93, 123, 123, 160, 160, 172, 172, 214, 214, 231, 231, 233, 233]}, "dispersion_cm-1": {"(ζ, 0, 0)": {"ζ = 0": [0, 0, 0, 94, 94, 137, 144, 144, 147, 149, 153, 202, 202, 204, 204, 208, 225, 225], "ζ = 1/8*": [19, 30, 52, 95, 97, 125, 135, 141, 141, 147, 167, 201, 202, 202, 208, 208, 228, 230], "ζ = 1/4": [23, 54, 87, 95, 96, 118, 128, 133, 134, 135, 179, 195, 198, 202, 212, 216, 237, 237], "ζ = 3/8*": [-6, 70, 88, 90, 95, 113, 114, 127, 136, 145, 179, 192, 200, 205, 219, 224, 237, 242], "ζ = 1/2": [-21, 79, 85, 91, 94, 99, 107, 124, 134, 164, 172, 192, 201, 207, 228, 229, 229, 244]}, "(ζ, ζ, 0)": {"ζ = 0": [0, 0, 0, 94, 94, 137, 144, 144, 147, 149, 153, 202, 202, 204, 204, 208, 225, 225], "ζ = 1/6*": [47, 60, 87, 93, 95, 103, 132, 133, 136, 156, 160, 182, 207, 211, 214, 220, 230, 241], "ζ = 1/4": [70, 75, 86, 89, 93, 97, 121, 134, 141, 151, 167, 183, 194, 215, 221, 232, 233, 237], "ζ = 1/3*": [65, 89, 89, 98, 98, 108, 115, 115, 135, 169, 169, 169, 203, 215, 215, 229, 229, 244], "ζ = 1/2": [-21, 79, 85, 91, 94, 99, 107, 124, 134, 164, 172, 192, 201, 207, 228, 229, 229, 244]}, "(0, 0, ζ)": {"ζ = 0": [0, 0, 0, 94, 94, 137, 144, 144, 147, 149, 153, 202, 202, 204, 204, 208, 225, 225], "ζ = 1/8*": [15, 15, 26, 90, 90, 135, 148, 148, 148, 150, 154, 198, 198, 207, 207, 207, 224, 224], "ζ = 1/4*": [30, 30, 51, 81, 81, 128, 148, 152, 157, 157, 160, 192, 192, 202, 211, 211, 223, 223], "ζ = 3/8*": [44, 44, 69, 69, 75, 115, 149, 152, 167, 167, 172, 185, 185, 194, 215, 215, 221, 221], "ζ = 1/2": [57, 57, 57, 57, 96, 96, 151, 151, 177, 177, 177, 177, 184, 184, 218, 218, 218, 218]}}, "density_of_states": {"bin_width_cm-1": 20, "percent_of_modes": [0, 2, 4, 8, 13, 8, 12, 8, 7, 9, 10, 18, 1], "percent_imaginary": 0.1}, "mean_frequency_cm-1": null, "zero_point_energy_meV_per_atom": null, "vibrational_entropy_J_per_K_mol_atoms": null, "isochoric_heat_capacity_J_per_K_mol_atoms": null}, "ground_state": {"method": "r²SCAN", "program": "our DFT code", "energy_above_hull_meV_per_atom": 0, "magnetic_order": "none"}, "notes_on_the_results": {"notes": ["There are imaginary modes at 1 of the 8 wavevectors that were calculated. The lowest calculated mode is 21i cm⁻¹ at M. It has 84% of its kinetic energy on Ga and 16% on Mg, and moves the atoms mostly perpendicular to c. So the crystal, as calculated, would probably distort at 0 K, unless zero-point motion prevents it. Heat can make such a structure stable, which harmonic phonons can't show.", "The sums over the modes don't count as values, since they need every mode to be real. With every imaginary mode taken as a real one of the same size, the sums over the zone give a mean frequency of 151 cm⁻¹, a zero-point energy of 28.0 meV per atom, and at 298 K an entropy of 36.1 and a heat capacity of 23.7 J/(K·mol of atoms)."]}, "run_times": {"this_property": ["Our DFT code, r²SCAN single point, 2 runs (6 atoms): 14 s (1,152 k-points) and 21 s (2,560 k-points) on 4 vCPUs (AMD EPYC).", "Our DFT code, r²SCAN single point, 28 runs: from 19 s (6 atoms, 1,152 k-points) to 1.9 min (24 atoms, 288 k-points) on 16 vCPUs (AMD EPYC), summing to 28 min.", "phonopy, phonon spectrum and thermal properties from given force constants (6 atoms): 1 s on 4 vCPUs (Intel Xeon).", "phonopy, phonon density of states from given force constants (6 atoms): 1 s on 4 vCPUs (Intel Xeon).", "phonopy, phonon dispersion from given force constants (6 atoms): 1 s on 4 vCPUs (Intel Xeon).", "Together these used 7.6 vCPU-hours."]}}